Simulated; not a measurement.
{"formula": "SrZnSn", "space_group": "P6_3/mmc", "property": "Bader charges", "method": {"name": "r²SCAN, with Bader's analysis of the density", "program": "our DFT code", "known_error": "In our tests on over 100 crystals, our DFT code's and VASP's mean charges of an element differed by 0.01 e in the median, and by about 0.3 e at most, in perchlorates, where our DFT code's match a calculation with all the electrons."}, "notes": ["A Bader charge is not an oxidation state: in a salt it's usually smaller, and in an alloy it also counts how the atoms share the space.", "Our own script averages the atoms' charges, and gives any maximum of the density on a bond between two like atoms of a non-metal or metalloid to those atoms.", "Electrons between the atoms, as in an electride, count as an atom's unless the density has a maximum there.", "The values leave out spin–orbit coupling."], "caution": "The crystal's structure or ground state is in some doubt; see the notes after the results.", "structure": {"cell": {"a": 4.609, "c": 9.204}, "sites": [["Sr", "2a", 0, 0, 0], ["Zn", "2c", "1/3", "2/3", 0.25], ["Sn", "2d", "1/3", "2/3", 0.75]], "relaxed_in": "r²SCAN", "starting_structure": "a calculated one from the Open Quantum Materials Database"}, "values": {"mean_charges_e": {"Sr": 1.41, "Zn": -0.24, "Sn": -1.16}, "mean_basin_volumes_Å3": {"Sr": 21.1, "Zn": 23.4, "Sn": 40.2}}, "ground_state": {"method": "r²SCAN", "program": "our DFT code", "energy_above_hull_meV_per_atom": 0, "magnetic_order": "none"}, "notes_on_the_results": {"notes": ["The remaining notes are on the crystal's structure and ground state.", "The crystal's relaxation began in space group P6_3mc with 6 atoms in the primitive cell, and ended within 0.03 Å of the higher symmetry of space group P6_3/mmc.", "Learned potentials relaxed some other structures of this formula and put them higher, and DFT didn't calculate them, so one may still be lower."]}, "run_times": {"this_property": ["Our DFT code, r²SCAN single point with Bader charges (6 atoms, 726 k-points): 19 s on 4 vCPUs (AMD EPYC)."]}}